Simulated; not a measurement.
{"formula": "FeSb2", "space_group": "Pnnm", "property": "plasma frequency and Fermi velocity", "method": {"name": "r²SCAN", "program": "The DFT code and BoltzTraP2 26.3.1", "known_error": "In our tests on 28 metals, its plasma frequencies missed the measured ones by 13% in the median and were mostly too high, most of all in the magnets Fe and FeSn, at 1.7 and 2.6 times the measured."}, "notes": ["BoltzTraP2 interpolated the bands from 4762 irreducible k-points. The sums over the Fermi surface are at 300 K, without spin–orbit coupling, averaged over magnetic domains. The plasma frequency is Drude's, unscreened. All electrons are taken to have one mean free path λ, which isn't calculated. Correlations that make electrons heavier are left out.", "These are the figures of the magnetic order that is given, and can change much with that order.", "The remaining notes are on the crystal's structure and ground state.", "r²SCAN puts the magnetic metals Cr, Fe and Co too low in energy beside many of their compounds, so one that has been made can seem unstable, most of all where that element is among its competing phases.", "A non-collinear magnetic order, of which none was calculated, may be lower.", "r²SCAN can give a metal moments that are too large, or that the real one lacks, and can choose the wrong order."], "caution": "Some of these results are doubtful; see the notes after them.", "values": {"plasma_frequency_eV": 1.28, "rms_fermi_velocity_1e5_m_per_s": 2.59, "resistivity_times_mean_free_path_1e-16_ohm_m2": 88.6, "lowest_plasma_frequency_eV": 1.13, "highest_plasma_frequency_eV": 1.53, "resistivity_times_mean_free_path_along_best_axis_1e-16_ohm_m2": 62.5, "resistivity_times_mean_free_path_along_worst_axis_1e-16_ohm_m2": 114}, "structure": {"cell": {"a": 5.706, "b": 6.538, "c": 3.398}, "sites": [["Fe", "2a", 0, 0, 0], ["Sb", "4g", 0.1959, 0.3587, 0]], "relaxed_in": "r²SCAN", "starting_structure": "a measured one from the Crystallography Open Database"}, "measured": ["The measured band gap is 0.03 eV, above 50 K, from the activation of resistivity, on a single crystal, taken here to be of the form with space group Pnnm (Takahashi et al., arXiv:1310.3451, 2013).", "The measured least direct gap is 0.13 eV, for light polarised along the 3.2 Å axis, at a low temperature, from infrared reflectivity, on a single crystal (Herzog et al., arXiv:1012.3322, 2010).", "A measured gap includes the effects of vibrations and of spin–orbit coupling, which usually narrow it, and an optical one is lower again by the exciton's binding. Where the gap is indirect, a value that isn't said to be direct or indirect may be the lowest direct gap."], "ground_state": {"method": "r²SCAN", "program": "dft", "energy_above_hull_meV_per_atom": 72, "magnetic_order": "antiferromagnetic"}, "notes_on_the_results": {"notes": ["A gap has been measured in this crystal, though the bands that are used here have none. So it may really be no metal, and the results hold only for the calculated state.", "The plasma frequency is 1.53 eV along c, 1.13 along a and 1.13 along b, with a root mean square of 1.28.", "The resistivity times λ is 62.5 × 10⁻¹⁶ Ω m² along c, 111 along a and 114 along b, with a harmonic mean of 88.6.", "In this method it has few carriers, whose number rests on a slight overlap of the bands, so these figures are only rough.", "The remaining notes are on the crystal's structure and ground state.", "Its cell's c ends 6% longer than in the measured structure from which it began, which is beyond the usual error.", "In its magnetic order, a distortion strains the crystal by up to 0.2% and shifts atoms by up to 0.07 Å, which is averaged out in the structure that is given."]}, "run_times": {"this_property": ["r²SCAN single point with band energies, 26 runs (24 atoms, 224 k-points, spin-polarised): from 2.8 min (bands at 76 k-points) to 13 min (bands at 290 k-points) on 16 vCPUs, summing to 2.7 h.", "BoltzTraP2, band interpolation and Boltzmann transport, 4 runs (24 atoms): from 2 s (16 bands, 76 irreducible k-points) to 14 s (18 bands, 1,682 irreducible k-points) on 4 vCPUs (AMD EPYC), summing to 23 s.", "BoltzTraP2, band interpolation and Boltzmann transport (24 atoms, 18 bands, 4,762 irreducible k-points): 50 s on 32 vCPUs (Intel Xeon).", "Together these used 44 vCPU-hours."]}}